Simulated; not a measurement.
{"formula": "KCeAuSe3", "space_group": "Cmcm", "property": "Mössbauer parameters", "of": {"nucleus": "197Au"}, "method": {"name": "r²SCAN+rVV10", "program": "dft", "known_error": "Those of linear gold(I) were 11 to 38% too small, and those of square-planar gold(III) up to 1.9 mm/s off, most of all where the measured one is near zero."}, "notes": ["Spin–orbit coupling is left out, which can move the gradients at and beside Ce and Au. In our tests it moved some heavy elements' by next to nothing, and Bi's in Bi₂Se₃ by over half.", "The remaining notes are on the crystal's structure and ground state.", "r²SCAN leaves the 4f electron of trivalent Ce at the Fermi level, which can make an insulator a metal. A partly filled 4f shell has several states in r²SCAN, and a calculation can end in one that is up to 0.1 eV per atom above the lowest.", "With spin–orbit coupling a gap in r²SCAN+rVV10 is usually too narrow, so it needn't be nearer the real one than the gap without."], "caution": "The crystal's structure or ground state is in some doubt; see the notes after the results.", "values": {"sites": {"Au": {"isomer_shift_mm_per_s": null, "quadrupole_splitting_mm_per_s": -1.03, "Vzz_1e21_V_per_m2": -9.67, "asymmetry": 0.18, "Vzz_axis": "along c"}}}, "structure": {"cell": {"a": 4.197, "b": 14.328, "c": 10.762}, "sites": [["K", "4c", 0, 0.2495, 0.25], ["Ce", "4a", 0, 0, 0], ["Au", "4c", 0, 0.5417, 0.25], ["Se", "4c", 0, 0.9271, 0.25], ["Se", "8f", 0, 0.3661, 0.5468]], "relaxed_in": "r²SCAN+rVV10", "starting_structure": "a calculated one from the Alexandria database"}, "ground_state": {"method": "r²SCAN+rVV10", "program": "dft", "energy_above_hull_meV_per_atom": 3, "magnetic_order": "none"}, "notes_on_the_results": {"notes": ["The parameters are for atoms at rest. Velocities are for the γ ray of 77.3 keV. The splitting has the sign of eQVzz, for the ground level's tabulated quadrupole moment Q of +547 mb (Stone, IAEA, INDC(NDS)-0833, 2021).", "At Au the isomer shift comes out as −0.52 mm/s.", "By Löwdin's projections in the DFT code, Au's d orbitals hold 9.68 electrons, and dxy + dx²−y² − (dxz + dyz)/2 − dz² is +0.07, with z along the axis of Vzz. These counts move charge from anions to cations, so they compare only between sites with like neighbours, and to about 0.03 electron. A positive imbalance makes Vzz more positive, but uneven p orbitals, which aren't counted, often outweigh it.", "The isomer shift is against a source in Pt, from the density at the nucleus by a straight line that is fitted to the measured shifts of 12 sites. It misses those by nearly a fifth of their range, so the shift isn't given as a value.", "The remaining notes are on the crystal's structure and ground state.", "At its size, the gap in r²SCAN+rVV10 is typically 20 to 40% too narrow, by our tests, and can be under half the real one.", "Its Ce comes out tetravalent, with no moment, which is doubtful in a compound without N, O, F or Cl: in our tests Ce was trivalent in all 30 such compounds that had a gap and a measured structure, though most of their formulas ask for that. So the real crystal, if it exists, may have moments on Ce, and then a narrower gap or none, whatever the method's usual error."]}, "run_times": {"this_property": ["r²SCAN+rVV10 single point with electric field gradients (12 atoms, 144 k-points): 54 s on 4 vCPUs (Intel Xeon).", "r²SCAN+rVV10 single point (12 atoms, 144 k-points): 75 s on 4 vCPUs (Intel Xeon).", "Together these used 8.6 vCPU-minutes."]}}